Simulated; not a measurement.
{"formula": "La7Ru2Sn2", "space_group": "Imm2", "property": "plasma frequency and Fermi velocity", "method": {"name": "r²SCAN", "program": "The DFT code and BoltzTraP2 26.3.1", "known_error": "In our tests on 28 metals, its plasma frequencies missed the measured ones by 13% in the median and were mostly too high, most of all in the magnets Fe and FeSn, at 1.7 and 2.6 times the measured."}, "notes": ["BoltzTraP2 interpolated the bands from 818 irreducible k-points. The sums over the Fermi surface are at 300 K, without spin–orbit coupling. The plasma frequency is Drude's, unscreened. All electrons are taken to have one mean free path λ, which isn't calculated. Correlations that make electrons heavier are left out.", "These are the figures of the magnetic order that is given, and can change much with that order."], "caution": "The crystal's structure or ground state is in some doubt; see the notes after the results.", "structure": {"cell": {"a": 4.507, "b": 14.951, "c": 10.074}, "sites": [["La", "2a", 0, 0, 0], ["La", "4d", 0, 0.1012, 0.4045], ["La", "4d", 0, 0.3292, 0.6495], ["La", "4d", 0, 0.3796, 0.2144], ["Ru", "2a", 0, 0, 0.6634], ["Ru", "2b", 0, 0.5, 0.6986], ["Sn", "4d", 0, 0.2287, 0.937]], "relaxed_in": "r²SCAN", "starting_structure": "a calculated one from the Alexandria database"}, "values": {"plasma_frequency_eV": 1.57, "rms_fermi_velocity_1e5_m_per_s": 1.77, "resistivity_times_mean_free_path_1e-16_ohm_m2": 38.9, "lowest_plasma_frequency_eV": 1.25, "highest_plasma_frequency_eV": 1.81, "resistivity_times_mean_free_path_along_best_axis_1e-16_ohm_m2": 30.8, "resistivity_times_mean_free_path_along_worst_axis_1e-16_ohm_m2": 58.2, "spin_polarisation_of_current_percent": 12}, "ground_state": {"method": "r²SCAN", "program": "dft", "energy_above_hull_meV_per_atom": 105, "magnetic_order": "ferromagnetic", "kind_of_order_is_decided_in_this_method": false}, "notes_on_the_results": {"notes": ["The plasma frequency is 1.81 eV along a, 1.60 along b and 1.25 along c, with a root mean square of 1.57.", "The resistivity times λ is 30.8 × 10⁻¹⁶ Ω m² along a, 36.3 along b and 58.2 along c, with a harmonic mean of 38.9.", "The mean plasma frequency is 1.17 eV for the majority spin and 1.04 eV for the minority spin, which add in squares. In these sums the two spins have 0.54 and 0.39 states per eV and atom, with root-mean-square velocities of 1.73 and 1.82 × 10⁵ m/s. With one relaxation time, the current's spin polarisation is 12%, in favour of the majority spin.", "The remaining notes are on the crystal's structure and ground state.", "The magnetic order is undecided, since the lowest states are too close to rank with confidence. DFT often gives a metal weak moments that the real one lacks, so this one's may not be real."]}, "run_times": {"this_property": ["r²SCAN single point with band energies, 8 runs (11 atoms, 288 k-points, spin-polarised): from 1.7 min (bands at 54 k-points) to 5.9 min (bands at 320 k-points) on 16 vCPUs (Intel Xeon), summing to 31 min.", "BoltzTraP2, band interpolation and Boltzmann transport, 4 runs (11 atoms, 13 bands): from 5 s (282 irreducible k-points) to 8 s (818 irreducible k-points) on 4 vCPUs, summing to 26 s.", "Together these used 8.2 vCPU-hours."]}}